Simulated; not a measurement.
{"formula": "Sb2Te3", "space_group": "R-3m", "property": "the elastic constants, and the bulk, shear and Young's moduli", "method": {"name": "small strains, starting from the crystal as relaxed in SCAN", "program": "VASP 6.6.1", "run_in": "SCAN", "as_run": ["VASP strained the relaxed crystal, in SCAN."], "by_quantity": ["bulk modulus: SCAN, Hill's mean"], "in_general": "The cell is strained slightly along each independent direction, its atoms are relaxed, and the elastic constants are read from the stresses, in the ground state's own method and magnetic order. The moduli are Hill's means for a dense polycrystal at 0 K. They say how a perfect crystal gives at first, and nothing of when it yields or breaks. Our DFT code, VASP or ABINIT gives the forces and stresses, and our own scripts fit the constants to them. Outside our DFT code they also relax the atoms, and they correct VASP's stress for its cutoff."}, "notes": ["VASP strained the relaxed crystal, in SCAN."], "caution": "Some of these results are doubtful; see the notes after them.", "values": {"bulk_modulus_in_GPa": 16, "shear_modulus_in_GPa": 11, "Young's_modulus_in_GPa": 28}, "structure": {"cell": {"a": 4.295, "c": 31.827}, "sites": [["Sb", "6c", 0, 0, 0.3953], ["Te", "3a", 0, 0, 0], ["Te", "6c", 0, 0, 0.2181]], "relaxed_in": "SCAN", "starting_structure": "a measured one from the Crystallography Open Database"}, "notes_on_the_results": {"notes": ["Elastic constants in GPa (atoms relaxed under strains of about 1%, x along a and y in the plane of a and b): C₁₁ = 62.6, C₁₂ = 18.2, C₁₃ = 6.5, C₃₃ = 11.1, C₄₄ = 6.9, C₁₄ = −3.1.", "A polycrystal, by Hill's mean: bulk modulus 16.3 GPa, shear modulus 11.5 GPa, Young's modulus 27.9 GPa, Poisson's ratio 0.21. The crystal is so anisotropic that the mean is only a rough guide, since Reuss's and Voigt's bounds put the bulk modulus between 10.5 and 22.1 GPa and the shear modulus between 8.8 and 14.2 GPa."]}, "run_times": {"this_calculation": ["The learned potential PET-OMat, finite-difference Hessian to precondition DFT's relaxation, 5 runs (5 atoms): 12 to 13 s each on 4 vCPUs, summing to 61 s.", "VASP, SCAN relaxation in a fixed cell for the elastic constants, 5 runs (5 atoms, 16×16×16 k-mesh): from 16 min (5 steps) to 80 min (4 steps) on 32 vCPUs, summing to 4.5 h.", "VASP, SCAN single point for the elastic constants (5 atoms, 16×16×16 k-mesh): 6.0 min on 16 vCPUs (AMD EPYC).", "Together these used 146 vCPU-hours."]}}